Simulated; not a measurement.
{"formula": "CsSrGaSe3", "space_group": "Cmcm", "property": "effective masses", "method": {"name": "r²SCAN+rVV10 without spin–orbit coupling or phonons, as the bare bands' conductivity masses, averaged over each edge's carriers at 300 K", "program": "The DFT code and BoltzTraP2 26.3.1", "known_error": "In our tests against HSE06 with spin–orbit coupling, r²SCAN's mean masses were 8% off for the electrons of 12 semiconductors and 13% off for the holes of nine, which were mostly too light."}, "notes": ["A carrier's mass is the harmonic mean over directions.", "The distance to the next band is the least at one k-point, among the states within 0.1 eV of the edge.", "The remaining notes are on the crystal's structure and ground state.", "The gap in r²SCAN+rVV10 is typically 20 to 30% too narrow, by our tests."], "structure": {"cell": {"a": 4.232, "b": 15.849, "c": 11.868}, "sites": [["Cs", "4c", 0, 0.2661, 0.25], ["Sr", "4a", 0, 0, 0], ["Ga", "4c", 0, 0.551, 0.25], ["Se", "4c", 0, 0.9542, 0.25], ["Se", "8f", 0, 0.3725, 0.5798]], "relaxed_in": "r²SCAN+rVV10", "starting_structure": "a calculated one from the Open Quantum Materials Database"}, "values": {"electron_mass_mₑ": 0.35, "electron_masses_by_direction_mₑ": {"along a": 0.19, "along c": 0.46, "along b": 0.86}, "electron_density_of_states_mass_mₑ": 0.39, "effective_density_of_conduction_states_at_300_K_per_cm3": 6.2e+18, "conduction_bottom_at": "Γ", "distance_to_the_next_conduction_band_eV": 0.48, "hole_mass_mₑ": 1.1, "hole_masses_by_direction_mₑ": {"along a": 0.39, "along b": 5.0, "along c": 29}, "hole_density_of_states_mass_mₑ": 2.9, "effective_density_of_valence_states_at_300_K_per_cm3": 1.2e+20, "valence_top_at": "Γ", "distance_to_the_next_valence_band_eV": 0.0}, "ground_state": {"method": "r²SCAN+rVV10", "program": "dft", "energy_above_hull_meV_per_atom": 71, "magnetic_order": "none"}, "run_times": {"this_property": ["r²SCAN+rVV10 single point with band energies, 6 runs (12 atoms, 24 k-points): from 9 s (bands at 34 k-points) to 60 s (bands at 320 k-points) on 16 vCPUs (Intel Xeon), summing to 2.9 min.", "BoltzTraP2, band interpolation and Boltzmann transport (12 atoms, 7 bands, 584 irreducible k-points): 10 s on 4 vCPUs (AMD EPYC).", "Together these used 48 vCPU-minutes."]}}